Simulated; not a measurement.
{"formula": "Rh3Ge2", "space_group": "P-3m1", "property": "orbital make-up of the electronic states", "method": {"name": "r²SCAN, with Löwdin's projections of the states", "program": "our DFT code", "known_error": "In our tests on 61 crystals, our DFT code and VASP agreed within 0.05 eV on a centre and 1 point on a share nine times in ten, but another choice of orbitals often changes a share by 10 to 60% of itself, and typically moves a centre by 0.1 eV, or by 0.3 for an early metal's d and 0.7 for a metal's p."}, "notes": ["Our DFT code projects the states on free atoms' orbitals, made orthogonal by Löwdin's method, and our own script averages over energy, so counts and shares are approximate.", "A shell's centre is the mean energy of the middle 80% of its filled states, over all its element's atoms, and its marks are the means around their 10% and 90% points. Its count includes its share of the bonds, so a formally empty shell has one too.", "Energies are from the Fermi level, and states are counted down to −12 eV, or −17 for Ge 4s and Ge 4p. A shell may have gaps between its marks, so its centre is a mean and needn't be a level. Weight in a distant band can pull a mark far out, and the centre too.", "Densities of states are of both spins, and are converged to about 5%, except beside narrow peaks and in dips. Those at the Fermi level are averaged over about 0.1 eV, so beside a steep edge they take in its tail.", "The rest of the states lies in shells that aren't named, such as most elements' outer s, or in no orbital, as between the atoms. Most metals' empty p shells aren't projected on, so their neighbours' counts and shares take in part of that weight."], "structure": {"cell": {"a": 4.07, "c": 5.222}, "sites": [["Rh", "1a", 0, 0, 0], ["Rh", "2d", "1/3", "2/3", 0.3236], ["Ge", "2d", "1/3", "2/3", 0.7937]], "relaxed_in": "r²SCAN", "starting_structure": "a calculated one from the Open Quantum Materials Database"}, "values": {"filled_shells": {"Rh 4d": {"electrons_per_atom": 8.4, "centre_eV": -2.77, "lower_mark_eV": -5.3, "upper_mark_eV": -1.1}, "Ge 4s": {"electrons_per_atom": 1.3, "centre_eV": -9.77, "lower_mark_eV": -11.2, "upper_mark_eV": -5.1}, "Ge 4p": {"electrons_per_atom": 2.6, "centre_eV": -4.47, "lower_mark_eV": -6.7, "upper_mark_eV": -1.8}}, "states_at_the_fermi_level_per_eV_per_atom": 0.27, "mean_states_per_eV_per_atom_in_ranges_from_the_fermi_level": {"−1.5 to 0 eV": 0.81, "−0.3 to 0 eV": 0.29, "0 to 0.3 eV": 0.23, "0 to 1.5 eV": 0.42}, "shares_at_the_fermi_level_percent": {"Rh 4d": 74, "Ge 4p": 14, "Ge 4s": 6, "the rest": 6}, "states_at_the_fermi_level_per_eV_per_atom_of_its_element": {"Rh 4d": 0.33, "Ge 4s": 0.041, "Ge 4p": 0.093}}, "ground_state": {"method": "r²SCAN", "program": "our DFT code", "energy_above_hull_meV_per_atom": 0, "magnetic_order": "none"}, "notes_on_the_results": {"notes": ["Within 1.5 eV of the Fermi level the density of states, per eV and atom and averaged over about 0.1 eV, is highest (1.68) at −1.40 eV. It stays above half of that from −2.63 to −0.88 eV, which reaches beyond those 1.5 eV. Within 1.5 eV of the Fermi level it is lowest (0.17) at +0.35 eV."]}, "run_times": {"this_property": ["Our DFT code, r²SCAN single point with density of states (5 atoms, 700 k-points, 4,693-point k-mesh for the density of states): 32 s on 4 vCPUs (AMD EPYC)."]}}